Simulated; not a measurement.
{"formula": "MgZrTeO6", "space_group": "P-31c", "property": "orbital make-up of the electronic states", "method": {"name": "r²SCAN, with Löwdin's projections of the states", "program": "our DFT code", "known_error": "In our tests on 61 crystals, our DFT code and VASP agreed within 0.05 eV on a centre and 1 point on a share nine times in ten, but another choice of orbitals often changes a share by 10 to 60% of itself, and typically moves a centre by 0.1 eV, or by 0.3 for an early metal's d and 0.7 for a metal's p."}, "notes": ["Our DFT code projects the states on free atoms' orbitals, made orthogonal by Löwdin's method, and our own script averages over energy, so counts and shares are approximate.", "A shell's centre is the mean energy of the middle 80% of its filled states, over all its element's atoms, and its marks are the means around their 10% and 90% points. Its count includes its share of the bonds, so a formally empty shell has one too.", "What a shell has below the lowest energy that is counted, as in the 2s bands of N, O and F, is left out, so its count can be short.", "Energies are from the valence-band top, and states are counted down to −12 eV, or −17 for Te 5s. A shell may have gaps between its marks, so its centre is a mean and needn't be a level. Weight in a distant band can pull a mark far out, and the centre too.", "The shares of the highest filled and the lowest empty state are means over any states that are degenerate with them. Those within 0.3 eV can differ, since a flatter band nearby can outweigh that state.", "The rest of the states lies in shells that aren't named, such as most elements' outer s, or in no orbital, as between the atoms. Most metals' empty p shells aren't projected on, so their neighbours' counts and shares take in part of that weight.", "These states are calculated without spin–orbit coupling, which would split Te 5p.", "The remaining notes are on the crystal's structure and ground state.", "The gap in r²SCAN is typically 20 to 30% too narrow, by our tests."], "structure": {"cell": {"a": 5.279, "c": 8.945}, "sites": [["Mg", "2b", 0, 0, 0], ["Zr", "2c", "1/3", "2/3", 0.25], ["Te", "2d", "2/3", "1/3", 0.25], ["O", "12i", 0.0252, 0.3624, 0.6321]], "relaxed_in": "r²SCAN", "starting_structure": "a calculated one from the Alexandria database"}, "values": {"filled_shells": {"Zr 4d": {"electrons_per_atom": 1.7, "centre_eV": -3.08, "lower_mark_eV": -5.4, "upper_mark_eV": -1.0}, "Te 5s": {"electrons_per_atom": 0.7, "centre_eV": -9.03, "lower_mark_eV": -9.2, "upper_mark_eV": -8.3}, "Te 5p": {"electrons_per_atom": 1.2, "centre_eV": -5.21, "lower_mark_eV": -5.6, "upper_mark_eV": -4.0}, "O 2p": {"electrons_per_atom": 5.0, "centre_eV": -2.17, "lower_mark_eV": -5.1, "upper_mark_eV": -0.5}}, "shares_within_0.3_eV_of_the_valence_band_top_percent": {"O 2p": 97, "Zr 4d": 2, "the rest": 1}, "shares_within_0.3_eV_of_the_conduction_band_bottom_percent": {"Zr 4d": 28, "O 2p": 27, "Te 5s": 24, "the rest": 21}, "shares_of_the_highest_filled_state_percent": {"O 2p": 98, "Zr 4d": 1, "the rest": 1}, "shares_of_the_lowest_empty_state_percent": {"O 2p": 26, "Te 5s": 23, "Zr 4d": 14, "the rest": 37}}, "ground_state": {"method": "r²SCAN", "program": "our DFT code", "energy_above_hull_meV_per_atom": 115, "magnetic_order": "none"}, "run_times": {"this_property": ["Our DFT code, r²SCAN single point with density of states (18 atoms, 108 k-points, 1,008-point k-mesh for the density of states): 16 s on 16 vCPUs (AMD EPYC)."]}}